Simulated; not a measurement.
{"formula": "EuCu(SeO3)2", "space_group": "C2/c", "property": "electric field gradients and quadrupole couplings", "method": {"name": "r²SCAN+U (U = 3 eV on Cu)", "program": "dft", "known_error": "In our tests on 74 crystals, none a known magnet or with a U, 83 quadrupole couplings lay typically 10% from the measured ones, but small ones can be far off, and in four salts with nearly degenerate d orbitals Fe's Mössbauer splittings were mostly 1.6 to 3 times too large."}, "notes": ["The gradients are for atoms at rest. Vzz is the tensor's principal value of largest size. A coupling is the size of eQVzz/h, for the isotope's tabulated quadrupole moment Q (Stone, IAEA, INDC(NDS)-0833, 2021). A site's number counts its element's sites in the structure's order.", "Spin–orbit coupling is left out, which can move the gradients at and beside Eu. In our tests it moved some heavy elements' by next to nothing, and Bi's in Bi₂Se₃ by over half.", "The gradients are those of the magnetic state, whose order, uneven filling of the orbitals or slight distortion can give a site a gradient or an asymmetry that the structure's symmetry forbids. Where it makes a site's atoms differ, the largest is given. An NQR line leaves out the hyperfine field of that order, which would split it.", "The remaining notes are on the crystal's structure and ground state.", "r²SCAN can make the volume of a compound of divalent Eu 5% too small.", "r²SCAN+U can choose the wrong magnetic order, or give one to a crystal that really has none."], "caution": "Some of these results are doubtful; see the notes after them.", "values": {"sites": {"Eu": {"Vzz_1e21_V_per_m2": null}, "Cu": {"Vzz_1e21_V_per_m2": 1.68, "asymmetry": 0.8, "Vzz_axis": "at 89° to its shortest bond (to O)", "isotope": "63Cu", "quadrupole_coupling_size_MHz": 8.92, "highest_NQR_line_MHz": 4.92}, "Se": {"Vzz_1e21_V_per_m2": -34.5, "asymmetry": 0.06}, "O1": {"Vzz_1e21_V_per_m2": 13.4, "asymmetry": 0.34, "isotope": "17O", "quadrupole_coupling_size_MHz": 8.31, "highest_NQR_line_MHz": 2.44}, "O2": {"Vzz_1e21_V_per_m2": 13.3, "asymmetry": 0.28, "isotope": "17O", "quadrupole_coupling_size_MHz": 8.22, "highest_NQR_line_MHz": 2.43}, "O3": {"Vzz_1e21_V_per_m2": 13.9, "asymmetry": 0.21, "isotope": "17O", "quadrupole_coupling_size_MHz": 8.63, "highest_NQR_line_MHz": 2.57}}}, "structure": {"cell": {"a": 7.844, "b": 5.237, "c": 14.435, "beta": 91.84}, "sites": [["Eu", "4e", 0, 0.0677, 0.25], ["Cu", "4a", 0, 0, 0], ["Se", "8f", 0.1471, 0.5011, 0.4033], ["O", "8f", 0.05, 0.2092, 0.8877], ["O", "8f", 0.024, 0.2968, 0.0908], ["O", "8f", 0.2058, 0.4312, 0.2946]], "relaxed_in": "r²SCAN+U (U = 3 eV on Cu)", "starting_structure": "a calculated one from the Open Quantum Materials Database"}, "ground_state": {"method": "r²SCAN+U", "program": "dft", "energy_above_hull_meV_per_atom": 1, "magnetic_order": "ferrimagnetic", "kind_of_order_is_decided_in_this_method": false}, "notes_on_the_results": {"notes": ["In 10²¹ V/m², Vzz comes out as −4.03 (asymmetry 0.17) at Eu. That isn't given as a value, since the f shell isn't half full, and this calculation can't be relied on for which of its orbitals are filled.", "By Löwdin's projections, Cu's d orbitals hold 9.55 electrons, and dxy + dx²−y² − (dxz + dyz)/2 − dz² is −0.31, with z along the axis of Vzz. These counts move charge from anions to cations, so they compare only between sites with like neighbours, and to about 0.03 electron. A positive imbalance makes Vzz more positive, but uneven p orbitals, which aren't counted, often outweigh it.", "At Se, O1, O2 and O3, a coarser mesh of k-points may change the gradient by up to a quarter, or by 0.04 × 10²¹ V/m² where it is small.", "Where the asymmetry is near 1, Vzz's sign and axis say little.", "The remaining notes are on the crystal's structure and ground state.", "The magnetic order is undecided, since the lowest states are too close to rank with confidence.", "The electrons with a U may settle in several states, and this is the lowest that a search found in this cell.", "r²SCAN puts europium's filled 4f states too high, which often closes a gap, and then makes its magnetic order unreliable. In that functional the crystal's electrons nearly fill whole bands, so the real one may well be a semiconductor."]}, "run_times": {"this_property": ["r²SCAN+U single point with electric field gradients, 2 runs (20 atoms, spin-polarised): 3.6 min (363 k-points) and 6.4 min (648 k-points) on 16 vCPUs (Intel Xeon).", "r²SCAN+U single point (20 atoms, 384 k-points, spin-polarised): 6.0 min on 16 vCPUs (Intel Xeon).", "Together these used 4.3 vCPU-hours."]}}